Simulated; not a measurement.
{"formula": "Cs2AgBiBr6", "space_group": "Fm-3m", "property": "the band gap in LAK, TASK, mTASK or HLE17, semilocal stand-ins for a hybrid", "method": {"name": "a meta-GGA made for gaps, starting from the crystal as relaxed in r²SCAN+rVV10", "program": "VASP 6.6.1", "settings": {"functional": "HLE17"}, "run_in": "HLE17", "in_general": "Each meta-GGA is self-consistent on the ground state's structure and magnetic order, without spin–orbit coupling. In our tests against measured gaps, mean errors for s–p semiconductors and wide-gap insulators were: TASK +0.1 and −0.5 eV, mTASK +0.4 and +0.5, LAK −0.2 and −2.4, HLE17 −0.3 and −1.7, and r²SCAN −0.6 and −2.5. All were low for oxides with empty d shells, and TASK averaged −0.7 in oxides and fluorides. VASP gives the levels, and our own scripts find the band edges. Any check in GPAW calls Libxc through a wrapper of our own for LAK and HLE17, and makes some of its PAW files afresh.", "caveats": ["HLE17's authors scaled its exchange and correlation empirically, partly to match semiconductors' measured band gaps, and this crystal may have been among those used."]}, "structure": {"cell": {"a": 11.236}, "sites": [["Cs", "8c", 0.25, 0.25, 0.25], ["Ag", "4a", 0, 0, 0], ["Bi", "4b", 0.5, 0.5, 0.5], ["Br", "24e", 0.2472, 0, 0]], "relaxed_in": "r²SCAN+rVV10", "starting_structure": "a calculated one from the Materials Project"}, "values": {"band_gap_in_HLE17_in_eV": 2.14, "excess_of_the_least_direct_gap_over_the_band_gap_in_HLE17_in_eV": 0.89}, "notes_on_the_results": {"notes": ["Band gap in HLE17, by VASP, on the structure that r²SCAN+rVV10 gave: 2.14 eV, indirect, from X to L. The least direct gap is 3.03 eV, at a point near k = (0.73, 0.45, 0.3). Here k is in the reciprocal axes of the conventional cell.", "Band gap in r²SCAN+rVV10 itself, by our DFT code in the ground state: 1.60 eV, indirect, from X to L."]}, "run_times": {"this_calculation": ["VASP, HLE17 ground state and band-edge search (10 atoms, 3×3×3 k-mesh): 7.2 min on 16 vCPUs (AMD EPYC)."]}}